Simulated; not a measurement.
{"material": "amorphous Ni₄₅Hf₃₁P₂₄", "family": "amorphous metals", "design": {"base": "Ni", "second": "Hf", "second_percent": 31, "third": "P", "third_percent": 24, "fourth": null, "fourth_percent": 0}, "nominal_atomic_percent": {"Hf": 31.0, "Ni": 45.0, "P": 24.0}, "method": "One cell of this glass, which learned potentials quenched from the melt and DFT then relaxed. One cell's values scatter about the glass's. So fast a quench leaves more disorder than a real glass has, and the composition may really crystallise or unmix. VASP then calculated the cells in r²SCAN at one k-point, without spin. A cell counts as relaxed if no force is over 0.15 eV/Å. For the moduli, our DFT code relaxed the atoms of this cell further, to a tolerance of 0.01 eV/Å, in r²SCAN at one k-point, at VASP's volume and with spin treated as in VASP. No atom moved by more than 0.10 Å. Our DFT code then relaxed the atoms again under each of six strains, at ±1%. A cell gives no moduli if an atom then moves by over 0.15 Å. One k-point is coarse for a metal, so a finer mesh could move the moduli either way. The moduli are Voigt's averages, an upper bound. Neighbours are counted within the mean of their solid-angle shells (but within 0.4 Å of the sum of their covalent radii for a pair of B or P with B, Si, P or Ge), and their means are over the atoms. The mean bond length averages each kind of bond's median. The formation energy is from the elements' crystals and molecules, whose runs had their own cutoff and k-meshes, with no correction.", "check_against_measurements": {"summary": "Against measurements on amorphous metals, this method's mean error, and its root-mean-square error in a change, were: density 3% high and 9% (31 cases); Young's modulus 9% low and 17% (58 cases, and 2 with no value). Over amorphous materials of all sorts, they were 1% high and 2% for 50 bond lengths, and 1% high and 13% for 53 coordination numbers. No formation energy or thermal conductivity was compared. Magnetisations were compared almost only for alloys rich in Fe, Co and Ni. The spins start parallel, so a dilute alloy can keep a moment here and really be no ferromagnet, as Co₄₅Y₅₅ did, with 0.12 T. Moduli for which DFT relaxed the atoms under strain, as here, weren't compared with measurements. In those that were, a learned potential proposed how the atoms shift, which relaxes them less fully, and so gives stiffer values. So this record's method is probably further below measured moduli, on average, than that comparison shows.", "properties": {"density": {"bar": "missed, with an error in a change of 9%, against a bar of 5.5% and 80% for predicting no change", "least_change_taken_as_resolved": "10%"}, "Young's modulus": {"bar": "unchecked", "least_change_taken_as_resolved": "22%"}}}, "atoms_in_the_cell": {"Hf": 31, "Ni": 45, "P": 24}, "density_g_per_cm3": 10.431, "youngs_modulus_gpa": 145.236, "mean_coordination": 11.1, "mean_bond_length_angstrom": 2.659, "formation_energy_ev_per_atom": -0.746, "bulk_modulus_gpa": 166.083, "shear_modulus_gpa": 53.622, "failures": [], "structure_from_the_learned_potential": {"cubic_cell_side_angstrom": 11.24, "positions_angstrom": {"Hf": [[6.414, 10.692, 0.768], [11.005, 8.177, 7.667], [1.357, 0.18, 1.752], [7.271, 2.433, 9.684], [10.7, 9.995, 4.364], [1.316, 7.247, 4.437], [9.864, 3.046, 1.936], [3.081, 9.97, 3.939], [6.25, 4.728, 4.671], [1.983, 5.377, 7.475], [3.416, 10.362, 10.612], [9.274, 5.141, 4.643], [4.095, 7.278, 8.716], [4.694, 7.518, 5.569], [7.581, 8.959, 3.389], [3.392, 2.897, 9.827], [0.096, 8.928, 11.068], [9.62, 0.576, 11.178], [6.607, 1.53, 6.411], [1.513, 1.246, 5.453], [1.284, 4.328, 0.696], [3.104, 4.277, 3.603], [5.58, 2.126, 2.865], [8.302, 9.053, 9.8], [4.77, 7.139, 0.537], [10.6, 1.705, 8.376], [8.255, 6.891, 7.5], [8.514, 9.895, 6.681], [7.594, 5.442, 0.214], [4.013, 10.196, 7.343], [9.794, 4.695, 8.474]], "Ni": [[10.083, 7.59, 3.197], [10.215, 5.245, 11.136], [1.693, 0.154, 8.195], [5.362, 3.429, 7.776], [0.384, 4.964, 3.03], [7.286, 7.214, 5.224], [5.741, 10.984, 3.559], [1.172, 2.585, 2.717], [9.733, 0.943, 5.645], [4.017, 0.015, 1.74], [5.856, 5.925, 7.264], [7.607, 4.078, 6.835], [0.245, 3.623, 6.786], [8.109, 2.685, 4.552], [5.042, 9.127, 2.197], [6.238, 8.479, 7.557], [2.75, 6.063, 1.802], [1.961, 8.945, 8.827], [3.18, 2.34, 1.241], [0.749, 6.502, 9.798], [7.806, 6.299, 2.729], [7.523, 3.841, 2.442], [8.894, 0.189, 2.471], [6.532, 10.796, 8.294], [3.169, 1.449, 3.536], [5.734, 7.106, 3.262], [2.634, 8.724, 1.429], [10.534, 10.381, 8.946], [1.56, 9.793, 6.078], [7.033, 8.069, 0.95], [2.866, 5.501, 10.218], [4.992, 1.303, 11.081], [10.743, 3.006, 4.536], [5.979, 3.391, 0.52], [0.768, 2.016, 0.007], [3.66, 1.602, 7.287], [10.836, 6.077, 6.395], [9.345, 7.476, 0.78], [0.487, 6.885, 1.426], [6.518, 7.038, 9.671], [5.419, 5.055, 2.185], [4.431, 2.848, 5.311], [0.928, 3.872, 9.37], [6.052, 10.126, 5.726], [5.199, 4.929, 9.969]], "P": [[0.92, 4.763, 5.083], [0.908, 0.042, 10.296], [5.665, 9.158, 9.736], [1.779, 2.466, 7.806], [11.065, 10.833, 6.824], [8.517, 0.264, 8.873], [10.2, 3.137, 10.528], [7.585, 1.874, 1.089], [10.768, 1.114, 3.433], [7.09, 4.897, 8.838], [9.362, 2.939, 6.43], [4.178, 4.84, 6.27], [2.396, 7.937, 6.808], [3.622, 7.493, 3.172], [7.867, 0.134, 4.508], [4.328, 0.641, 5.281], [0.678, 8.952, 2.443], [9.809, 5.679, 2.024], [2.389, 7.721, 10.694], [3.976, 4.405, 0.71], [9.588, 7.78, 5.331], [9.816, 6.974, 9.794], [8.87, 9.625, 1.086], [5.146, 1.186, 8.834]]}}, "structure_relaxed_by_dft": {"cubic_cell_side_angstrom": 11.239, "positions_angstrom": {"Hf": [[6.411, 10.767, 0.78], [11.011, 8.205, 7.686], [1.443, 0.193, 1.756], [7.003, 2.351, 9.669], [10.725, 10.003, 4.33], [1.355, 7.268, 4.391], [9.839, 3.122, 1.957], [3.178, 10.003, 3.973], [6.281, 4.744, 4.679], [2.05, 5.4, 7.402], [3.445, 10.282, 10.62], [9.304, 5.173, 4.571], [4.146, 7.309, 8.734], [4.743, 7.516, 5.572], [7.591, 8.934, 3.324], [3.462, 2.966, 9.791], [0.091, 8.916, 11.021], [9.594, 0.668, 11.188], [6.755, 1.518, 6.482], [1.549, 1.167, 5.49], [1.308, 4.407, 0.644], [3.041, 4.147, 3.738], [5.645, 2.12, 2.949], [8.325, 9.055, 9.759], [4.728, 7.06, 0.578], [10.545, 1.726, 8.344], [8.248, 6.896, 7.497], [8.511, 9.861, 6.672], [7.598, 5.424, 0.244], [3.963, 10.173, 7.342], [9.807, 4.713, 8.469]], "Ni": [[10.16, 7.598, 3.205], [10.189, 5.261, 11.112], [1.567, 0.092, 8.17], [5.373, 3.47, 7.723], [0.451, 5.02, 3.022], [7.303, 7.228, 5.198], [5.825, 10.957, 3.522], [1.171, 2.575, 2.641], [9.729, 0.947, 5.603], [4.005, 0.027, 1.761], [5.867, 5.93, 7.292], [7.661, 4.109, 6.813], [0.275, 3.605, 6.778], [8.142, 2.759, 4.505], [5.043, 9.127, 2.169], [6.245, 8.497, 7.579], [2.744, 5.976, 2.094], [1.999, 8.871, 8.838], [3.259, 2.402, 1.308], [0.758, 6.542, 9.753], [7.892, 6.362, 2.703], [7.454, 3.908, 2.42], [8.533, 0.359, 2.441], [6.541, 10.781, 8.327], [3.201, 1.456, 3.59], [5.762, 7.045, 3.183], [2.623, 8.662, 1.459], [10.463, 10.413, 8.932], [1.538, 9.748, 6.031], [6.986, 8.076, 0.84], [2.867, 5.476, 10.03], [4.845, 1.242, 11.111], [10.833, 2.989, 4.494], [5.84, 3.37, 0.56], [0.83, 2.007, 0.009], [3.637, 1.585, 7.356], [10.808, 6.083, 6.454], [9.343, 7.543, 0.816], [0.538, 6.9, 1.396], [6.575, 6.992, 9.675], [5.169, 4.895, 2.326], [4.58, 2.778, 5.394], [0.963, 3.845, 9.305], [6.01, 10.16, 5.752], [5.225, 4.927, 9.94]], "P": [[0.831, 4.832, 5.114], [0.906, 0.03, 10.31], [5.728, 9.038, 9.961], [1.752, 2.414, 7.828], [11.032, 10.818, 6.8], [8.471, 0.307, 8.906], [10.33, 3.172, 10.531], [7.576, 2.024, 1.023], [10.699, 1.1, 3.332], [7.095, 4.833, 8.834], [9.4, 2.953, 6.373], [4.208, 4.835, 6.208], [2.426, 7.93, 6.789], [3.686, 7.579, 3.168], [7.855, 0.054, 4.568], [4.389, 0.624, 5.344], [0.656, 8.99, 2.374], [9.886, 5.736, 1.989], [2.407, 7.692, 10.696], [3.893, 4.499, 0.644], [9.598, 7.799, 5.337], [9.776, 6.96, 9.776], [8.813, 9.701, 1.038], [4.939, 0.889, 8.959]]}}, "run_times": ["tight r²SCAN relaxation in our DFT code, 6 runs (100 atoms): 36 to 77 s each on 16 vCPUs (AMD EPYC, Intel Xeon).", "r²SCAN relaxations in our DFT code at a strain of each sign, 29 runs (100 atoms): 62 to 206 s each on 16 vCPUs (AMD EPYC, Intel Xeon)."]}